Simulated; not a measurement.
{"formula": "Ti2Sn", "space_group": "P6_3/mmc", "property": "phonon-limited electrical resistivity", "method": {"name": "An attempt at harmonic phonons and their coupling to the electrons by linear response in r²SCAN, without spin–orbit coupling, and then at the Boltzmann equation, whose result our own script scales to the converged plasma energy", "program": "dft"}, "notes": ["The remaining notes are on the crystal's structure and ground state.", "A real form can lie above another if it is made at high pressure or temperature. DFT can also misrank two forms, as r²SCAN puts rutile above anatase, and hcp Co above bcc."], "caution": "Some of these results are doubtful; see the notes after them.", "structure": {"cell": {"a": 4.734, "c": 5.626}, "sites": [["Ti", "2a", 0, 0, 0], ["Ti", "2c", "1/3", "2/3", 0.25], ["Sn", "2d", "1/3", "2/3", 0.75]], "relaxed_in": "r²SCAN", "starting_structure": "a measured one from the Crystallography Open Database"}, "values": {"resistivity_300K_microohm_cm": null}, "ground_state": {"method": "r²SCAN", "program": "dft", "energy_above_hull_meV_per_atom": 13, "magnetic_order": "none"}, "notes_on_the_results": {"notes": ["No value is given. It is a semimetal or a poor metal, with a plasma energy of 1.3 eV in r²SCAN, whose few carriers depend too much on the functional and the mesh.", "The run's numbers follow all the same. They may be far off.", "The DFT code relaxed the crystal again in r²SCAN, where its volume is 0.3% smaller. Linear response gave its harmonic phonons and their coupling to the electrons, on a mesh that stands for a supercell 11 Å wide. The electrons' smearing of 0.4 eV, with which the phonons were calculated, can hide a weak charge-density wave. For the sums over the Fermi surface, the phonons and their coupling were interpolated onto a much denser mesh.", "By the Boltzmann equation, phonons give a perfect crystal 58.5 μΩ cm at 300 K, as the inverse of its mean conductivity. It is 103 in the plane of a and b, and 31.4 along c.", "Carriers, in r²SCAN: a plasma energy of 1.31 eV, 0.16 states per eV per atom at the Fermi level, and a root mean square speed of 0.27 × 10⁶ m/s. The plasma energy is a root mean square over directions. It is 0.976 in the plane of a and b, and 1.79 along c. The density of states is averaged over much less than 0.1 eV, and a mean over that range differs from it.", "Scattering: λ = 0.08, and λ_tr = 0.09 with each collision counted by how much it turns the current. Half of λ_tr comes from phonons under 21.5 meV. The lifetime, by Drude's formula, is 48.9 fs.", "In μΩ cm, the resistivity is 1207 λ_tr over the square of the plasma energy in eV, times 0.94 for how fully 300 K excites the phonons, and times 1.03 for the rest: the current favours the states that scatter least, and the bands change within kT of the Fermi level. With only the temperature and the phonons' excitation changed, as in Ziman's formula, it rises by 0.372% per K at 300 K, and falls to 7.84 μΩ cm at 77 K, where that formula errs high. Half of the resistivity at 77 K comes from phonons under 17.1 meV.", "The mean free path, weighted by the current, is 13.2 nm. A square wire 8 nm wide along c, the best of three directions at right angles, would have 63.2 μΩ cm, if its walls scatter every electron diffusely. Wires in other directions may differ: in our two tests on cubic metals, they gave up to 7% more in NiAl, and about twice as much in ReO₃.", "By Drude's formula, the resistivity is scaled from the plasma energy on the Fermi surface's mesh to the converged one. The mean free path isn't scaled, and its change with the mesh isn't given. With an eighth of the points on the mesh for the Fermi surface, the resistivity comes out 1% lower, and changes by up to 2% along single directions, and the wire's differs by 2%. The full mesh's density of states is within 3% of the converged one. The phonons' own mesh wasn't refined. At q = (0.5, 0, 0) and q = (0.5, 0, 0.5) in the reciprocal axes of the cell that is given, where a distortion would double the primitive cell, the phonons are merely interpolated, so an instability there could be missed.", "The remaining notes are on the crystal's structure and ground state.", "The crystal lies 13 meV per atom above another structure of this formula, one from the Materials Project in space group P6_3/mmc, which starts out like this one and relaxes to a lower minimum."], "on_the_method": {"known_error": "In our tests it gave 0.35 to 1.6 times the measured resistivities of 37 compounds, and typically 0.85 times. Those runs had passed the checks that this one failed."}}, "run_times": {"this_property": ["r²SCAN single point, 2 runs (6 atoms): 5 s (100 k-points) and 10 s (1,089 k-points) on 4 vCPUs.", "r²SCAN relaxation (6 atoms, 448 k-points, 5 steps): 10 s on 4 vCPUs (AMD EPYC).", "r²SCAN DFPT electron–phonon coupling with its ground state, Boltzmann resistivity and Eliashberg equations (6 atoms, 486 k-points, 18-point q-mesh, 9,216-point fine k- and q-mesh): 11 min on 60 vCPUs (Intel Xeon).", "Together these used 11 vCPU-hours."]}}